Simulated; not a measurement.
{"material": "CoAl on ZnS(110)", "family": "semiconductors under one contact", "design": {"semiconductor": "ZnS", "face": "(110)", "contact": "CoAl"}, "name": "CoAl on ZnS(110)", "semiconductor": "ZnS", "semiconductor_face": "(110)", "contact": "CoAl", "contact_structure": "CsCl type", "contact_space_group": "Pm-3m", "spin": "none, so any magnetic order is left out", "terminating_element": null, "segregated_element": null, "method": "Periodic cells of alternating semiconductor and contact, each with two interfaces and its own orientation of the contact, which takes the strain. The learned potential PET-MAD chose each cell's endings and arrangement. Our DFT code then relaxed all but the semiconductor's middle in r²SCAN (PAW, 480 eV). A barrier joins r²SCAN's Fermi level to the bulk's HSE06 band edges through the electrostatic potential in that middle, with spin–orbit coupling in the valence edge. It and the interface energy are means of the cell's two interfaces. The interface energy is against the bulk semiconductor and the strained contact, whose strain energy is the learned potential's, at the chemical potentials given, which are in the middle of any range that is left free, and against the pure element for any added atoms. That with no reservoir has each cell at the potentials that favour it least, of those that the two crystals allow. A relaxation has settled once its forces are under 0.12 eV/Å and the next step promises under 0.03 eV, or once they are under 0.35 eV/Å and two steps have gained under 0.03 eV.", "check_against_measurements": {"summary": "The calculated electron barriers were compared with 84 published values, for cleanly laid metals and a few silicides on 16 semiconductors, and their difference between two semiconductors under one contact was 0.42 eV off (root mean square), or 0.38 eV without two partly finished cases. Diamond, SiC, GaN and ZnO were then set aside, as their barriers had been 0.6 to 1.2 eV off in separate checks of changing the contact, and on the other eleven it was 0.30 eV off, against 0.58 eV for predicting none, with barriers that were 0.16 eV too low on average, and nearly 0.4 eV on ZnS, ZnTe and CdTe. The difference between two contacts on one III–V crystal was worse than predicting none, and so was that between two nitrides or other such compounds on Si or Ge. On Ge, counting a later comparison, six of the seven contacts that were calculated under 0.35 eV measure 0.49 to 0.60. The ordered alloys, InAs, GaSb, AlSb, AlP, BP, BAs, BeTe, CdSe, the polar faces of CdS, compound contacts on any of these but Si and Ge, hole barriers, interface energies and the effect of changing the face are unchecked.", "properties": {"electron barrier": {"bar": "missed, with an error in a change of 0.42 eV, against a bar of 0.40 and 1.50 for predicting no change, once two partly finished cases are counted", "least_change_taken_as_resolved": "0.45 eV"}}, "failed": {"a barrier's change between two contacts on one III–V crystal": "an error in a change of 0.22 eV, against a bar of 0.40 and 0.17 for predicting no change", "a barrier's change between two nitrides or other such compounds on Si or Ge": "an error in a change of 0.36 eV, against a bar of 0.40 and 0.26 for predicting no change"}}, "notes": ["with one cell, the barrier is that of the arrangement found, and another search could give a different one", "every interface is clean and at 0 K; the search lets the outer 3 to 4 Å of each crystal mix, which for a reactive metal can take up most or all of the contact, as that may be only 11 Å thick", "the search is short and can miss the lowest arrangement, and the barriers have no image lowering or band bending", "the k-mesh is shifted to leave out the zone's centre, so states at a band's very edge aren't sampled; a negative barrier means that the Fermi level lies in the band, and its size is rough", "VASP supplied the band edges' small steps from the k-mesh to the true extrema, and the spin–orbit shift"], "caution": "Some of these results are doubtful; see the notes after them.", "electron_barrier_eV": 1.51, "hole_barrier_eV": 1.85, "hse06_band_gap_eV": 3.36, "interface_energy_J_per_m2": 1.09, "interface_energy_with_no_reservoir_J_per_m2": 2.37, "values_are": "means over the cells", "cells_without_a_result": 0, "barrier_standard_error_eV": 0.14, "barrier_standard_error_is": "from the 0.14 eV by which such a contact's cells usually scatter", "chemical_potentials_against_the_elements_eV": {"Zn": -0.98, "S": -0.98, "Co": -0.54, "Al": -0.54}, "cells": [{"contact_face": "(100)", "contact_strains_percent": [1.2, -4.6], "area_angstrom2": 61.6, "formula": "Al41Co32S40Zn35", "electron_barrier_eV": 1.51, "hole_barrier_eV": 1.85, "interface_energy_J_per_m2": 1.09, "k_mesh": [6, 2, 1], "largest_force_eV_per_angstrom": 0.087, "relaxation_settled": true, "thickest_mixed_layer_angstrom": 0.3, "contact_atoms": 73, "contact_atoms_over_3.6_angstrom_from_the_semiconductors": 55, "structure_from_the_learned_potential": {"lattice_angstrom": [[0.0, 5.388, 0.0], [-11.43, 0.0, 0.0], [0.222, -1.317, 38.747]], "species": ["Al", "Al", "Al", "Al", "Al", "Al", "Al", "Al", "Co", "Co", "Co", "Co", "Co", "Co", "Co", "Co", "Al", "Al", "Al", "Al", "Al", "Al", "Al", "Al", "S", "S", "S", "S", "Zn", "S", "S", "S", "Zn", "Zn", "Zn", "Zn", "Zn", "Zn", "S", "S", "S", "S", "S", "S", "Zn", "Zn", "Zn", "S", "S", "S", "Zn", "Zn", "Zn", "S", "S", "S", "Zn", "Zn", "Zn", "S", "S", "S", "Zn", "Zn", "Zn", "S", "S", "S", "Zn", "Zn", "Zn", "S", "S", "S", "Zn", "Zn", "Zn", "S", "S", "S", "Zn", "Zn", "Zn", "S", "S", "S", "Zn", "Zn", "Zn", "Zn", "S", "Zn", "S", "Zn", "S", "S", "S", "Al", "Zn", "S", "Al", "Al", "Al", "Al", "Al", "Al", "Al", "Al", "Co", "Co", "Co", "Co", "Co", "Co", "Co", "Co", "Al", "Al", "Al", "Al", "Al", "Al", "Al", "Al", "Co", "Co", "Co", "Co", "Co", "Co", "Co", "Co", "Al", "Al", "Al", "Al", "Al", "Al", "Al", "Al", "Co", "Co", "Co", "Co", "Co", "Co", "Co", "Co"], "cartesian_positions_angstrom": [[-10.059, 0.238, -16.504], [-10.056, 2.912, -16.502], [-1.533, 2.914, -16.499], [-1.527, 0.237, -16.498], [-7.228, 2.914, -16.419], [-4.389, 2.916, -16.416], [-4.394, 0.232, -16.415], [-7.226, 0.238, -16.416], [-0.066, 4.267, -15.197], [-0.068, 1.575, -15.042], [-2.917, 4.274, -15.021], [-8.697, 4.273, -15.017], [-5.822, 4.267, -14.969], [-2.942, 1.563, -14.934], [-8.672, 1.569, -14.882], [-5.803, 1.572, -14.799], [-1.402, 2.982, -13.696], [-1.378, 0.155, -13.646], [-10.154, 2.969, -13.629], [-10.152, 0.208, -13.609], [-4.334, 2.99, -13.553], [-7.299, 2.955, -13.544], [-4.39, 0.172, -13.509], [-7.273, 0.178, -13.501], [-2.639, 1.591, -12.378], [-11.343, 4.428, -11.848], [-7.705, 4.216, -11.533], [-4.119, 4.312, -11.493], [-5.878, 3.131, -10.76], [-9.537, 1.474, -9.724], [-1.846, 1.398, -9.54], [-5.735, 1.353, -9.437], [-11.376, 5.486, -9.535], [-3.682, 5.519, -9.362], [-7.768, 0.159, -9.361], [-9.557, 2.644, -7.727], [-1.859, 2.679, -7.642], [-5.724, 2.727, -7.511], [-11.407, 4.058, -7.685], [-7.64, 4.041, -7.627], [-3.807, 4.029, -7.608], [-1.89, 1.353, -5.712], [-9.53, 1.368, -5.748], [-5.718, 1.324, -5.688], [-11.417, -0.018, -5.746], [-7.653, 0.004, -5.703], [-3.782, 0.006, -5.701], [-11.43, 4.041, -3.81], [-7.62, 4.041, -3.81], [-3.81, 4.041, -3.81], [-9.525, 2.694, -3.81], [-5.715, 2.694, -3.81], [-1.905, 2.694, -3.81], [-9.525, 1.347, -1.905], [-5.715, 1.347, -1.905], [-1.905, 1.347, -1.905], [-7.62, 0.0, -1.905], [-3.81, 0.0, -1.905], [-11.43, 0.0, -1.905], [-7.62, 4.041, 0.0], [-3.81, 4.041, 0.0], [-11.43, 4.041, 0.0], [-5.715, 2.694, 0.0], [-1.905, 2.694, 0.0], [-9.525, 2.694, 0.0], [-5.715, 1.347, 1.905], [-1.905, 1.347, 1.905], [-9.525, 1.347, 1.905], [-3.81, 0.0, 1.905], [-11.43, 0.0, 1.905], [-7.62, 0.0, 1.905], [-3.81, 4.041, 3.81], [-11.43, 4.041, 3.81], [-7.62, 4.041, 3.81], [-1.905, 2.694, 3.81], [-9.525, 2.694, 3.81], [-5.715, 2.694, 3.81], [-1.898, 1.366, 5.749], [-9.543, 1.339, 5.704], [-5.702, 1.335, 5.699], [-11.457, -0.028, 5.749], [-7.628, 0.02, 5.69], [-3.773, -0.007, 5.722], [-7.627, 4.037, 7.585], [-3.776, 4.037, 7.63], [-0.026, 4.032, 7.682], [-5.69, 2.756, 7.528], [-9.554, 2.717, 7.575], [-1.901, 2.604, 7.761], [-7.624, 5.42, 9.436], [-5.705, 1.333, 9.402], [-3.712, 5.403, 9.519], [-9.53, 1.326, 9.446], [-0.082, 5.44, 9.558], [-1.913, 1.387, 9.727], [-7.541, 3.979, 11.322], [-3.964, 3.911, 11.35], [-5.743, 2.473, 11.371], [-9.546, 2.48, 11.415], [-11.272, 4.216, 11.605], [-4.156, 4.317, 13.599], [-1.206, 4.29, 13.608], [-7.064, 4.305, 13.643], [-9.934, 4.285, 13.658], [-6.951, 1.603, 13.678], [-4.233, 1.62, 13.7], [-9.833, 1.599, 13.705], [-1.26, 1.605, 13.79], [-2.727, 0.24, 15.01], [-2.725, 2.971, 15.042], [-8.433, 0.239, 15.077], [-5.587, 0.227, 15.096], [-5.585, 2.994, 15.11], [-8.423, 2.97, 15.124], [-11.285, 0.252, 15.147], [-11.293, 2.958, 15.165], [-4.15, 1.606, 16.533], [-7.0, 1.605, 16.547], [-4.138, 4.301, 16.556], [-1.309, 4.302, 16.565], [-9.851, 1.604, 16.569], [-1.316, 1.604, 16.571], [-9.859, 4.3, 16.584], [-7.009, 4.302, 16.581], [-8.422, 2.949, 18.009], [-5.572, 2.951, 18.001], [-2.736, 2.951, 17.998], [-11.299, 2.95, 18.003], [-8.422, 0.261, 18.004], [-5.571, 0.26, 17.996], [-2.737, 0.26, 17.997], [-11.299, 0.259, 18.005], [-9.856, 4.298, 19.418], [-6.991, 4.298, 19.432], [-4.163, 4.298, 19.436], [-1.306, 4.299, 19.421], [-9.857, 1.606, 19.419], [-6.99, 1.606, 19.43], [-4.162, 1.606, 19.435], [-1.307, 1.606, 19.423], [-8.412, 2.952, 20.845], [-5.581, 2.951, 20.881], [-2.745, 2.952, 20.851], [-11.292, 2.952, 20.814], [-8.408, 0.258, 20.853], [-5.581, 0.258, 20.885], [-2.75, 0.257, 20.873], [-11.291, 0.259, 20.832]]}, "structure_relaxed_in_r2scan": {"lattice_angstrom": [[0.0, 5.388, 0.0], [-11.43, 0.0, 0.0], [0.235, -1.308, 38.769]], "species": ["Al", "Al", "Al", "Al", "Al", "Al", "Al", "Al", "Co", "Co", "Co", "Co", "Co", "Co", "Co", "Co", "Al", "Al", "Al", "Al", "Al", "Al", "Al", "Al", "S", "S", "S", "S", "Zn", "S", "S", "S", "Zn", "Zn", "Zn", "Zn", "Zn", "Zn", "S", "S", "S", "S", "S", "S", "Zn", "Zn", "Zn", "S", "S", "S", "Zn", "Zn", "Zn", "S", "S", "S", "Zn", "Zn", "Zn", "S", "S", "S", "Zn", "Zn", "Zn", "S", "S", "S", "Zn", "Zn", "Zn", "S", "S", "S", "Zn", "Zn", "Zn", "S", "S", "S", "Zn", "Zn", "Zn", "S", "S", "S", "Zn", "Zn", "Zn", "Zn", "S", "Zn", "S", "Zn", "S", "S", "S", "Al", "Zn", "S", "Al", "Al", "Al", "Al", "Al", "Al", "Al", "Al", "Co", "Co", "Co", "Co", "Co", "Co", "Co", "Co", "Al", "Al", "Al", "Al", "Al", "Al", "Al", "Al", "Co", "Co", "Co", "Co", "Co", "Co", "Co", "Co", "Al", "Al", "Al", "Al", "Al", "Al", "Al", "Al", "Co", "Co", "Co", "Co", "Co", "Co", "Co", "Co"], "cartesian_positions_angstrom": [[-10.068, 0.23, -16.507], [-10.066, 2.912, -16.508], [-1.534, 2.913, -16.51], [-1.528, 0.23, -16.508], [-7.226, 2.91, -16.423], [-4.392, 2.913, -16.428], [-4.397, 0.228, -16.428], [-7.224, 0.231, -16.42], [-0.076, 4.265, -15.178], [-0.077, 1.571, -15.052], [-2.92, 4.273, -15.026], [-8.699, 4.268, -15.02], [-5.82, 4.264, -14.967], [-2.948, 1.558, -15.0], [-8.68, 1.564, -14.895], [-5.801, 1.567, -14.802], [-1.432, 2.962, -13.71], [-1.402, 0.165, -13.64], [-10.16, 2.964, -13.644], [-10.157, 0.206, -13.625], [-4.316, 2.967, -13.568], [-7.291, 2.952, -13.568], [-4.364, 0.175, -13.522], [-7.27, 0.173, -13.517], [-2.6, 1.598, -12.298], [-11.325, 4.445, -11.85], [-7.721, 4.231, -11.542], [-4.128, 4.32, -11.501], [-5.891, 3.119, -10.799], [-9.536, 1.473, -9.699], [-1.843, 1.376, -9.488], [-5.737, 1.362, -9.439], [-11.363, 5.476, -9.538], [-3.696, 5.505, -9.379], [-7.763, 0.147, -9.376], [-9.555, 2.642, -7.719], [-1.857, 2.682, -7.623], [-5.723, 2.729, -7.517], [-11.405, 4.055, -7.666], [-7.639, 4.041, -7.621], [-3.804, 4.03, -7.603], [-1.89, 1.349, -5.698], [-9.529, 1.367, -5.738], [-5.719, 1.326, -5.688], [-11.415, -0.013, -5.741], [-7.653, 0.004, -5.706], [-3.785, 0.008, -5.704], [-11.43, 4.041, -3.81], [-7.62, 4.041, -3.81], [-3.81, 4.041, -3.81], [-9.525, 2.694, -3.81], [-5.715, 2.694, -3.81], [-1.905, 2.694, -3.81], [-9.525, 1.347, -1.905], [-5.715, 1.347, -1.905], [-1.905, 1.347, -1.905], [-7.62, 0.0, -1.905], [-3.81, 0.0, -1.905], [-11.43, 0.0, -1.905], [-7.62, 4.041, 0.0], [-3.81, 4.041, 0.0], [-11.43, 4.041, 0.0], [-5.715, 2.694, 0.0], [-1.905, 2.694, 0.0], [-9.525, 2.694, 0.0], [-5.715, 1.347, 1.905], [-1.905, 1.347, 1.905], [-9.525, 1.347, 1.905], [-3.81, 0.0, 1.905], [-11.43, 0.0, 1.905], [-7.62, 0.0, 1.905], [-3.81, 4.041, 3.81], [-11.43, 4.041, 3.81], [-7.62, 4.041, 3.81], [-1.905, 2.694, 3.81], [-9.525, 2.694, 3.81], [-5.715, 2.694, 3.81], [-1.903, 1.362, 5.744], [-9.55, 1.334, 5.695], [-5.705, 1.331, 5.695], [-11.465, -0.029, 5.749], [-7.631, 0.022, 5.69], [-3.776, -0.008, 5.723], [-7.633, 4.03, 7.572], [-3.788, 4.027, 7.626], [-0.041, 4.027, 7.677], [-5.7, 2.743, 7.535], [-9.566, 2.719, 7.562], [-1.912, 2.592, 7.761], [-7.647, 5.406, 9.431], [-5.719, 1.315, 9.408], [-3.723, 5.379, 9.526], [-9.552, 1.317, 9.412], [-0.097, 5.433, 9.567], [-1.934, 1.375, 9.72], [-7.592, 3.999, 11.316], [-4.009, 3.867, 11.36], [-5.834, 2.502, 11.336], [-9.626, 2.405, 11.416], [-11.323, 4.232, 11.637], [-4.152, 4.324, 13.606], [-1.19, 4.3, 13.634], [-7.064, 4.312, 13.644], [-9.917, 4.285, 13.662], [-6.926, 1.61, 13.671], [-4.213, 1.626, 13.729], [-9.819, 1.607, 13.696], [-1.231, 1.619, 13.808], [-2.708, 0.248, 14.993], [-2.709, 2.98, 15.033], [-8.418, 0.252, 15.064], [-5.573, 0.231, 15.097], [-5.569, 3.004, 15.109], [-8.404, 2.975, 15.106], [-11.269, 0.265, 15.146], [-11.275, 2.968, 15.162], [-4.143, 1.613, 16.538], [-6.988, 1.613, 16.549], [-4.129, 4.309, 16.553], [-1.291, 4.31, 16.563], [-9.833, 1.614, 16.566], [-1.299, 1.611, 16.572], [-9.837, 4.306, 16.583], [-7.002, 4.308, 16.578], [-8.412, 2.955, 18.013], [-5.562, 2.958, 18.001], [-2.725, 2.96, 17.987], [-11.286, 2.957, 18.002], [-8.413, 0.269, 18.004], [-5.563, 0.266, 17.988], [-2.724, 0.265, 17.985], [-11.284, 0.266, 18.004], [-9.844, 4.304, 19.427], [-6.982, 4.304, 19.439], [-4.152, 4.306, 19.437], [-1.296, 4.306, 19.422], [-9.845, 1.612, 19.427], [-6.979, 1.611, 19.438], [-4.152, 1.61, 19.436], [-1.298, 1.611, 19.424], [-8.402, 2.958, 20.867], [-5.57, 2.957, 20.893], [-2.734, 2.958, 20.862], [-11.285, 2.958, 20.822], [-8.399, 0.263, 20.873], [-5.573, 0.263, 20.893], [-2.736, 0.262, 20.868], [-11.28, 0.264, 20.847]]}}], "notes_on_the_results": {"notes": ["in cell 1 the two interfaces together are rich in the semiconductor's anions, as the search could choose among a face's endings and add atoms; a real contact with fewer to draw on could have another barrier", "the search could add or remove atoms at the chemical potentials given, as if from a reservoir, and the interface energy includes what that gained; had the two crystals been their only source, with pure elements left over, the same cells would give 2.37 J/m², or less if those elements reacted in turn", "the calculated gap is 0.2 to 0.4 eV narrower than the measured one"]}, "run_times": ["structure search with the learned potential PET-MAD, 4 runs (105 to 256 atoms): 395 to 1,165 s each on 16 vCPUs (AMD EPYC, Intel Xeon).", "r²SCAN relaxation in our DFT code (148 atoms): 237 s on 16 vCPUs (AMD EPYC).", "r²SCAN single point in our DFT code (148 atoms): 577 s on 16 vCPUs (AMD EPYC)."]}